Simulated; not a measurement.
{"formula": "ZnS", "space_group": "F-43m", "property": "relaxed structure and ground state", "method": {"name": "MS2", "program": "VASP 6.6.1", "in_general": "The crystal is relaxed with density functional theory in VASP, a plane-wave PAW code, using MS2, a meta-GGA functional, with spin. DFT starts from a learned potential's guess (PET-MAD or PET-OMat) where that lies near the starting structure, and from the starting structure too where the guess goes far. A few collinear magnetic orders are tried wherever a moment survives, and the relaxation keeps the starting symmetry unless such an order lowers it. All this is at 0 K, for perfectly ordered crystals, without zero-point energy, spin–orbit coupling, a Hubbard U or long-range dispersion forces. VASP gives the energies, forces and stresses, and our own optimiser moves the atoms and the cell, with the stress corrected for the finite cutoff. In our tests, runs on one structure settled in states up to 0.17 eV per atom apart, and volumes were up to 8% too small."}, "values": {"volume_Å3_per_atom": 19.47, "density_g_per_cm3": 4.15, "formation_energy_eV_per_atom": -0.806, "band_gap_eV": 2.54, "least_direct_gap_eV": 2.54, "magnetic_order": "none"}, "structure": {"cell": {"a": 5.381}, "sites": [["Zn", "4a", 0, 0, 0], ["S", "4c", 0.25, 0.25, 0.25]], "relaxed_in": "MS2", "starting_structure": "a measured one from the Crystallography Open Database", "before_relaxation": {"space_group": "F-43m", "cell": {"a": 5.409}, "sites": [["Zn", "4a", 0, 0, 0], ["S", "4c", 0.25, 0.25, 0.25]]}}, "measured": ["Measured at an unlisted temperature: a = 5.409 Å (Skinner, American Mineralogist 46, 1399, 1961; COD 9000107). The relaxed volume is 1.5% smaller."], "notes_on_the_results": {"notes": ["Relaxed ZnS: space group F-43m, 2 atoms in the primitive cell, 19.47 Å³ per atom, 4.15 g/cm³", "Neighbours: Zn has 4 S at 2.33 Å [ZnS₄ tetrahedron]. S has 4 Zn at 2.33 Å. The shortest Zn–Zn distance is 3.80 Å.", "Formation energy: −0.806 eV per atom, from hcp Zn (space group P6_3/mmc) and orthorhombic S₈ (space group Fddd).", "Magnetism: no moments survive from a start with parallel spins.", "Band gap (MS2): 2.54 eV, direct, at Γ."]}, "run_times": {"this_calculation": ["VASP, MS2 single point, 2 runs (2 atoms): 22 s (5×5×5 k-mesh, spin-polarised, light settings) and 32 s (8×8×8 k-mesh) on 4 vCPUs (Intel Xeon).", "The learned potential PET-OMat, finite-difference Hessian to precondition DFT's relaxation (2 atoms): 7 s on 4 vCPUs (Intel Xeon).", "VASP, MS2 relaxation (2 atoms, 5×5×5 k-mesh, 3 steps): 58 s on 4 vCPUs (Intel Xeon).", "VASP, MS2 single point with band energies (2 atoms, 6×6×6 k-mesh, bands at 70 k-points): 92 s on 4 vCPUs (Intel Xeon).", "Together these used 14 vCPU-minutes."]}}